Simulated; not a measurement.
{"series": "N going under NiSi(111)", "what_changes": "the coverage", "about": "These values are gathered from the members' own records, and the series may have further members that aren't given here. A pair of members is compared in the methods that have both. The methods disagree on it if two put it in opposite orders, each by more than any stated margin, and it's otherwise too close to tell if one is within that margin. Signs are counted likewise. A percentage is null where the mean size is within the margin. Agreement between methods doesn't show that they're right.", "quantities": [{"quantity": "the shallow state's energy over that on the face, in eV", "methods_and_checks": ["Plane-wave PAW DFT in VASP 6.6.1, with its usual datasets at 450 eV. rev-vdW-DF2 made the structures, from the proposals of the learned potential PET-MAD. RPBE, BEEF-vdW and r²SCAN+rVV10 are single points on those, with all lengths scaled to each one's own lattice. The face is an ideal one, in a small cell with no other defect, and energies are electronic unless they say otherwise. The shallow zone is the first 2 to 3 Å under the face, and the deep one the next as many. The values are for one atom going under, while any others stay on the face. Our check against measurements, mostly quoted ones, had only lone atoms in pure metals, with no halogen and only two on a lattice site. It added the interstitials' zero-point energies. For the deepest H's energy against the enthalpy of solution in the bulk, in 14 cases (H), rev-vdW-DF2 was off by a mean 0.11 eV (24% of their mean size), and by 21% in the changes between them, which met our mark. The first figure is 42% in RPBE, 52% in BEEF-vdW and 23% in r²SCAN+rVV10. For the face's state against the deepest, beside the enthalpy of segregation, in 15 cases (C, S, Si and H), rev-vdW-DF2 was off by a mean 0.29 eV (23% of their mean size), and by 56% in the changes between them, which missed our mark. The first figure is 25% in RPBE, 25% in BEEF-vdW and 30% in r²SCAN+rVV10. Those on a lattice site were off by 0.70 eV (50%) and 0.75 eV (79%), against measurements that we had marked beforehand as weak. For the barriers against measured ones, most of which are of diffusion in the bulk and were set beside the inner hop's, in 15 cases (C, H, N and O), rev-vdW-DF2 was off by a mean 0.24 eV (18% of their mean size), and by 34% in the changes between them, which missed our mark. The first figure is 17% in RPBE, 19% in BEEF-vdW and 19% in r²SCAN+rVV10."], "members": [{"member": "1.3 on each nm²", "note": "The top before the deep state has a whole plane of the film shifted sideways by 0.3 Å, so its energy may depend on the slab's size.", "rev-vdW-DF2": 1.58, "RPBE": 1.64, "BEEF-vdW": 1.6, "r²SCAN+rVV10": 1.76}, {"member": "5.2 on each nm²", "note": "The layer has rebuilt the face, with one of the film's atoms 1.7 Å off its clean site. The film's sites are counted from that form, and other such forms may be lower.", "rev-vdW-DF2": 1.69, "RPBE": 1.63, "BEEF-vdW": 1.67, "r²SCAN+rVV10": 1.87}, {"member": "10.4 on each nm²", "note": "The shallow state has a whole plane of the film shifted sideways by 0.5 Å, so its energy may depend on the slab's size. The shallow state isn't the lowest that was found. A structure with one of the film's atoms moved by over 1.5 Å lies 0.53 eV lower, in rev-vdW-DF2 on the structures' mesh, and such structures weren't sought for themselves. The top before the deep state has a whole plane of the film shifted sideways by 0.5 Å, so its energy may depend on the slab's size.", "rev-vdW-DF2": 0.34, "RPBE": 0.54, "BEEF-vdW": 0.46, "r²SCAN+rVV10": 0.42}], "agreement": {"margin": 0.05, "all methods": {"on_each_member's_sign": {"agree": 3, "disagree": 0}, "on_each_pair's_order": {"agree": 2, "disagree": 0, "too_close_to_tell": 1}}, "RPBE against rev-vdW-DF2": {"on_each_member's_sign": {"agree": 3, "disagree": 0}, "on_each_pair's_order": {"agree": 2, "disagree": 0, "too_close_to_tell": 1}, "mean_difference": 0.0667, "mean_absolute_difference_as_percent_of_the_mean_size": 8.9, "mean_absolute_difference_in_changes_between_members_as_percent_of_their_mean_size": 19.3}, "BEEF-vdW against rev-vdW-DF2": {"on_each_member's_sign": {"agree": 3, "disagree": 0}, "on_each_pair's_order": {"agree": 3, "disagree": 0}, "mean_difference": 0.04, "mean_absolute_difference_as_percent_of_the_mean_size": 4.4, "mean_absolute_difference_in_changes_between_members_as_percent_of_their_mean_size": 10.4}, "r²SCAN+rVV10 against rev-vdW-DF2": {"on_each_member's_sign": {"agree": 3, "disagree": 0}, "on_each_pair's_order": {"agree": 3, "disagree": 0}, "mean_difference": 0.147, "mean_absolute_difference_as_percent_of_the_mean_size": 12.2, "mean_absolute_difference_in_changes_between_members_as_percent_of_their_mean_size": 7.4}}}, {"quantity": "the deep state's energy over that on the face, in eV", "methods_and_checks": ["Plane-wave PAW DFT in VASP 6.6.1, with its usual datasets at 450 eV. rev-vdW-DF2 made the structures, from the proposals of the learned potential PET-MAD. RPBE, BEEF-vdW and r²SCAN+rVV10 are single points on those, with all lengths scaled to each one's own lattice. The face is an ideal one, in a small cell with no other defect, and energies are electronic unless they say otherwise. The shallow zone is the first 2 to 3 Å under the face, and the deep one the next as many. The values are for one atom going under, while any others stay on the face. Our check against measurements, mostly quoted ones, had only lone atoms in pure metals, with no halogen and only two on a lattice site. It added the interstitials' zero-point energies. For the deepest H's energy against the enthalpy of solution in the bulk, in 14 cases (H), rev-vdW-DF2 was off by a mean 0.11 eV (24% of their mean size), and by 21% in the changes between them, which met our mark. The first figure is 42% in RPBE, 52% in BEEF-vdW and 23% in r²SCAN+rVV10. For the face's state against the deepest, beside the enthalpy of segregation, in 15 cases (C, S, Si and H), rev-vdW-DF2 was off by a mean 0.29 eV (23% of their mean size), and by 56% in the changes between them, which missed our mark. The first figure is 25% in RPBE, 25% in BEEF-vdW and 30% in r²SCAN+rVV10. Those on a lattice site were off by 0.70 eV (50%) and 0.75 eV (79%), against measurements that we had marked beforehand as weak. For the barriers against measured ones, most of which are of diffusion in the bulk and were set beside the inner hop's, in 15 cases (C, H, N and O), rev-vdW-DF2 was off by a mean 0.24 eV (18% of their mean size), and by 34% in the changes between them, which missed our mark. The first figure is 17% in RPBE, 19% in BEEF-vdW and 19% in r²SCAN+rVV10."], "members": [{"member": "1.3 on each nm²", "note": "The top before the deep state has a whole plane of the film shifted sideways by 0.3 Å, so its energy may depend on the slab's size.", "rev-vdW-DF2": 1.84, "RPBE": 2.01, "BEEF-vdW": 2.05, "r²SCAN+rVV10": 1.96}, {"member": "5.2 on each nm²", "note": "The layer has rebuilt the face, with one of the film's atoms 1.7 Å off its clean site. The film's sites are counted from that form, and other such forms may be lower.", "rev-vdW-DF2": 2.23, "RPBE": 2.27, "BEEF-vdW": 2.3, "r²SCAN+rVV10": 2.37}, {"member": "10.4 on each nm²", "note": "The shallow state has a whole plane of the film shifted sideways by 0.5 Å, so its energy may depend on the slab's size. The shallow state isn't the lowest that was found. A structure with one of the film's atoms moved by over 1.5 Å lies 0.53 eV lower, in rev-vdW-DF2 on the structures' mesh, and such structures weren't sought for themselves. The top before the deep state has a whole plane of the film shifted sideways by 0.5 Å, so its energy may depend on the slab's size.", "rev-vdW-DF2": 1.34, "RPBE": 1.58, "BEEF-vdW": 1.6, "r²SCAN+rVV10": 1.58}], "agreement": {"margin": 0.05, "all methods": {"on_each_member's_sign": {"agree": 3, "disagree": 0}, "on_each_pair's_order": {"agree": 3, "disagree": 0}}, "RPBE against rev-vdW-DF2": {"on_each_member's_sign": {"agree": 3, "disagree": 0}, "on_each_pair's_order": {"agree": 3, "disagree": 0}, "mean_difference": 0.15, "mean_absolute_difference_as_percent_of_the_mean_size": 8.3, "mean_absolute_difference_in_changes_between_members_as_percent_of_their_mean_size": 22.5}, "BEEF-vdW against rev-vdW-DF2": {"on_each_member's_sign": {"agree": 3, "disagree": 0}, "on_each_pair's_order": {"agree": 3, "disagree": 0}, "mean_difference": 0.18, "mean_absolute_difference_as_percent_of_the_mean_size": 10.0, "mean_absolute_difference_in_changes_between_members_as_percent_of_their_mean_size": 21.3}, "r²SCAN+rVV10 against rev-vdW-DF2": {"on_each_member's_sign": {"agree": 3, "disagree": 0}, "on_each_pair's_order": {"agree": 3, "disagree": 0}, "mean_difference": 0.167, "mean_absolute_difference_as_percent_of_the_mean_size": 9.2, "mean_absolute_difference_in_changes_between_members_as_percent_of_their_mean_size": 13.5}}}, {"quantity": "the barrier from the shallow state to the deep state, in eV", "methods_and_checks": ["Plane-wave PAW DFT in VASP 6.6.1, with its usual datasets at 450 eV. rev-vdW-DF2 made the structures, from the proposals of the learned potential PET-MAD. RPBE, BEEF-vdW and r²SCAN+rVV10 are single points on those, with all lengths scaled to each one's own lattice. The face is an ideal one, in a small cell with no other defect, and energies are electronic unless they say otherwise. The shallow zone is the first 2 to 3 Å under the face, and the deep one the next as many. The values are for one atom going under, while any others stay on the face. Our check against measurements, mostly quoted ones, had only lone atoms in pure metals, with no halogen and only two on a lattice site. It added the interstitials' zero-point energies. For the deepest H's energy against the enthalpy of solution in the bulk, in 14 cases (H), rev-vdW-DF2 was off by a mean 0.11 eV (24% of their mean size), and by 21% in the changes between them, which met our mark. The first figure is 42% in RPBE, 52% in BEEF-vdW and 23% in r²SCAN+rVV10. For the face's state against the deepest, beside the enthalpy of segregation, in 15 cases (C, S, Si and H), rev-vdW-DF2 was off by a mean 0.29 eV (23% of their mean size), and by 56% in the changes between them, which missed our mark. The first figure is 25% in RPBE, 25% in BEEF-vdW and 30% in r²SCAN+rVV10. Those on a lattice site were off by 0.70 eV (50%) and 0.75 eV (79%), against measurements that we had marked beforehand as weak. For the barriers against measured ones, most of which are of diffusion in the bulk and were set beside the inner hop's, in 15 cases (C, H, N and O), rev-vdW-DF2 was off by a mean 0.24 eV (18% of their mean size), and by 34% in the changes between them, which missed our mark. The first figure is 17% in RPBE, 19% in BEEF-vdW and 19% in r²SCAN+rVV10."], "members": [{"member": "1.3 on each nm²", "note": "The top before the deep state has a whole plane of the film shifted sideways by 0.3 Å, so its energy may depend on the slab's size.", "rev-vdW-DF2": 1.17, "RPBE": 1.21, "BEEF-vdW": 1.3, "r²SCAN+rVV10": 1.28}, {"member": "5.2 on each nm²", "note": "The layer has rebuilt the face, with one of the film's atoms 1.7 Å off its clean site. The film's sites are counted from that form, and other such forms may be lower.", "rev-vdW-DF2": 1.38, "RPBE": 1.46, "BEEF-vdW": 1.48, "r²SCAN+rVV10": 1.47}, {"member": "10.4 on each nm²", "note": "The shallow state has a whole plane of the film shifted sideways by 0.5 Å, so its energy may depend on the slab's size. The shallow state isn't the lowest that was found. A structure with one of the film's atoms moved by over 1.5 Å lies 0.53 eV lower, in rev-vdW-DF2 on the structures' mesh, and such structures weren't sought for themselves. The top before the deep state has a whole plane of the film shifted sideways by 0.5 Å, so its energy may depend on the slab's size.", "rev-vdW-DF2": 1.84, "RPBE": 1.81, "BEEF-vdW": 1.87, "r²SCAN+rVV10": 2.04}], "agreement": {"margin": 0.05, "all methods": {"on_each_member's_sign": {"agree": 3, "disagree": 0}, "on_each_pair's_order": {"agree": 3, "disagree": 0}}, "RPBE against rev-vdW-DF2": {"on_each_member's_sign": {"agree": 3, "disagree": 0}, "on_each_pair's_order": {"agree": 3, "disagree": 0}, "mean_difference": 0.03, "mean_absolute_difference_as_percent_of_the_mean_size": 3.4, "mean_absolute_difference_in_changes_between_members_as_percent_of_their_mean_size": 16.4}, "BEEF-vdW against rev-vdW-DF2": {"on_each_member's_sign": {"agree": 3, "disagree": 0}, "on_each_pair's_order": {"agree": 3, "disagree": 0}, "mean_difference": 0.0867, "mean_absolute_difference_as_percent_of_the_mean_size": 5.9, "mean_absolute_difference_in_changes_between_members_as_percent_of_their_mean_size": 14.9}, "r²SCAN+rVV10 against rev-vdW-DF2": {"on_each_member's_sign": {"agree": 3, "disagree": 0}, "on_each_pair's_order": {"agree": 3, "disagree": 0}, "mean_difference": 0.133, "mean_absolute_difference_as_percent_of_the_mean_size": 9.1, "mean_absolute_difference_in_changes_between_members_as_percent_of_their_mean_size": 16.4}}}]}